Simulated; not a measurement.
{"formula": "Zr2Ti5Ni2Al", "space_group": "P4/mbm", "property": "plasma frequency and Fermi velocity", "method": {"name": "r²SCAN", "program": "The DFT code and BoltzTraP2 26.3.1", "known_error": "In our tests on 28 metals, its plasma frequencies missed the measured ones by 13% in the median and were mostly too high, most of all in the magnets Fe and FeSn, at 1.7 and 2.6 times the measured."}, "notes": ["BoltzTraP2 interpolated the bands from 1080 irreducible k-points. The sums over the Fermi surface are at 300 K, without spin–orbit coupling. The plasma frequency is Drude's, unscreened. All electrons are taken to have one mean free path λ, which isn't calculated. Correlations that make electrons heavier are left out."], "values": {"plasma_frequency_eV": 2.89, "rms_fermi_velocity_1e5_m_per_s": 2.51, "resistivity_times_mean_free_path_1e-16_ohm_m2": 16.4, "lowest_plasma_frequency_eV": 1.54, "highest_plasma_frequency_eV": 4.5, "resistivity_times_mean_free_path_along_best_axis_1e-16_ohm_m2": 7.03, "resistivity_times_mean_free_path_along_worst_axis_1e-16_ohm_m2": 48.9}, "structure": {"cell": {"a": 10.383, "c": 3.179}, "sites": [["Zr", "4g", 0.1762, 0.6762, 0], ["Ti", "2c", 0, 0.5, 0.5], ["Ti", "8j", 0.0628, 0.2092, 0.5], ["Ni", "4g", 0.3747, 0.8747, 0], ["Al", "2a", 0, 0, 0]], "relaxed_in": "r²SCAN", "starting_structure": "a calculated one from the Alexandria database"}, "ground_state": {"method": "r²SCAN", "program": "dft", "energy_above_hull_meV_per_atom": 72, "magnetic_order": "none"}, "notes_on_the_results": {"notes": ["The plasma frequency is 1.54 eV in the ab plane and 4.50 along c, with a root mean square of 2.89. On their own k-mesh, these sums have 0.86 states per eV and atom at the Fermi level.", "The resistivity times λ is 48.9 × 10⁻¹⁶ Ω m² in the ab plane and 7.03 along c, with a harmonic mean of 16.4."]}, "run_times": {"this_property": ["r²SCAN single point with band energies, 10 runs (20 atoms, 126 k-points): from 25 s (bands at 42 k-points) to 86 s (bands at 540 k-points) on 16 vCPUs (Intel Xeon), summing to 10 min.", "BoltzTraP2, band interpolation and Boltzmann transport, 5 runs (20 atoms, 18 bands): from 3 s (78 irreducible k-points) to 11 s (1,080 irreducible k-points) on 4 vCPUs, summing to 27 s.", "Together these used 2.8 vCPU-hours."]}}